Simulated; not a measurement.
{"formula": "La2S3", "space_group": "Pnma", "property": "self-trapping of a carrier as a small polaron", "of": {"carrier": "electron"}, "method": {"name": "r²SCAN+rVV10 supercell at one k-point, searched from several distortions in PBEsol, with the carrier's self-interaction avoided by taking its energy from an orbital of the distorted, neutral cell and its forces from a run with a twentieth of it", "program": "VASP 6.6.1, with our DFT code for the permittivities", "known_error": "In 34 cases in oxides and halides, of which only three were free holes, it agreed with measurement on whether a carrier traps itself."}, "notes": ["Only a few of the crystal's bonds and sites were distorted, so a trap elsewhere isn't ruled out.", "The remaining notes are on the crystal's structure and ground state.", "The gap in r²SCAN+rVV10 is typically 20 to 30% too narrow, by our tests."], "caution": "The crystal's structure or ground state is in some doubt; see the notes after the results.", "structure": {"cell": {"a": 7.587, "b": 4.15, "c": 15.844}, "sites": [["La", "4c", 0.145, 0.25, 0.2045], ["La", "4c", 0.2645, 0.25, 0.9558], ["S", "4c", 0.0103, 0.25, 0.3903], ["S", "4c", 0.1462, 0.25, 0.7802], ["S", "4c", 0.3714, 0.25, 0.567]], "relaxed_in": "r²SCAN+rVV10", "starting_structure": "a measured one from the Crystallography Open Database"}, "values": {"trapping_energy_eV": 0.0}, "ground_state": {"method": "r²SCAN+rVV10", "program": "our DFT code", "energy_above_hull_meV_per_atom": 0, "magnetic_order": "none"}, "notes_on_the_results": {"notes": ["The supercell has 80 atoms, and its images lie 11.2 Å apart. In that cell, at one mean-value k-point, away from Γ, VASP relaxed three starting distortions with PBEsol, in which none bound the electron, and then the likeliest of them with r²SCAN+rVV10. In r²SCAN+rVV10, at that k-point, the undistorted cell's lowest empty orbital is 89% on La and 11% on S, counting only what lies within spheres about the atoms, which would miss much of it if it is s-like.", "No self-trapped electron was found. From the likeliest starting structure it spread too far to count as localised in both functionals, even when the forces that it exerts on the atoms were artificially increased. So the trapping energy is given as 0. A large polaron, wider than the cell, isn't ruled out.", "A starting distortion around a single atom was calculated for La, and for no other element. Much of the conduction-band bottom lies on La, whose 4f levels r²SCAN+rVV10 puts too low, so the result is less certain than usual.", "The remaining notes are on the crystal's structure and ground state.", "Learned potentials relaxed some other structures of this formula and put them higher, and DFT didn't calculate them, so one may still be lower."]}, "run_times": {"this_property": ["Our DFT code, r²SCAN single point, 2 runs (20 atoms): 29 s (24 k-points) and 52 s (80 k-points) on 4 vCPUs (AMD EPYC).", "Our DFT code, r²SCAN single point with band energies (20 atoms, 24 k-points, bands at 44 k-points): 15 s on 16 vCPUs (AMD EPYC).", "Our DFT code, r²SCAN single point with band energies (20 atoms, 24 k-points, bands at 4 k-points): 21 s on 4 vCPUs (AMD EPYC).", "Our DFT code, r²SCAN DFPT Γ-point phonons, permittivity and Born charges with their ground state (20 atoms, 40 k-points, further k-points of its own for the field's response): 1.7 min on 16 vCPUs (AMD EPYC).", "pydefect, finite-size charge corrections: 2 s on 4 vCPUs (Intel Xeon)."]}}